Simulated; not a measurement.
{"formula": "Lu2CBr2", "space_group": "P-3m1", "property": "refractive index and optical absorption", "method": {"name": "r²SCAN+rVV10 by independent particles, moved to HSE06's gap, without excitons, local fields, phonons or spin–orbit coupling", "program": "dft", "known_error": "In our tests on 54 crystals with direct gaps over 1.2 eV, it missed the refractive index measured below the gap by 3% on average, while Abbe numbers were about a quarter too high, and absorption near the edge was often only half the measured."}, "notes": ["Local fields would lower the index and the absorption most for light polarised perpendicular to its layers. In our tests on four layered semiconductors, that index less the one within the layers was 0.2 to 0.6 too high, so a large birefringence may be half the real one, and a small one many times too small or of the wrong sign.", "The onsets share the error of HSE06's gap. In our tests on 150 semiconductors to which it gave 1 to 4 eV, HSE06 missed the measured gap by 0.3 eV on average, and was up to about 1 eV too narrow in ionic ones."], "caution": "Some of these results are doubtful; see the notes after them.", "values": {"refractive_index_at_long_wavelengths": 2.61, "electronic_permittivity": 6.81, "refractive_index_at_589_nm": 2.82, "refractive_index_at_589_nm_by_polarisation": {"across c": 2.95, "along c": 2.72}, "birefringence_at_long_wavelengths": 0.286, "birefringence_at_589_nm": 0.233, "abbe_number": null, "onset_of_direct_absorption_at_1_per_μm_eV": 1.81, "onset_above_band_gap_eV": 0.24, "onset_of_direct_absorption_at_10_per_μm_eV": 1.85, "direct_absorption_at_589_nm_per_μm": 19, "efficiency_of_an_ideal_solar_cell_0.5_μm_thick_by_direct_absorption_percent": 22.4}, "structure": {"cell": {"a": 3.638, "c": 9.592}, "sites": [["Lu", "2d", "1/3", "2/3", 0.1331], ["C", "1a", 0, 0, 0], ["Br", "2d", "1/3", "2/3", 0.6694]], "relaxed_in": "r²SCAN+rVV10", "starting_structure": "a calculated one from the Alexandria database"}, "ground_state": {"method": "r²SCAN+rVV10", "program": "dft", "energy_above_hull_meV_per_atom": 0, "magnetic_order": "none"}, "notes_on_the_results": {"notes": ["Every transition is moved up by 0.51 eV, which makes the least direct gap 1.81 eV, as in HSE06. The band gap in HSE06 is 1.57 eV, and without phonons nothing is absorbed between the two.", "The transition across r²SCAN+rVV10's least direct gap, at M, is allowed: its Kane energy 2|p|²/m is 1.44 eV, as a mean over polarisations (2.2 across c and 0.00 along c).", "Some polarisation reaches 1 per μm at 1.81 eV, and at 2.13 eV all of them do, a spread of 0.32 eV. By axis, it is first reached at 1.81 eV across c and 2.13 eV along c.", "Up to 9 eV, the mean ε₂, smoothed by 0.1 eV, has peaks of 5.4 at 2.0 eV, 4.2 at 3.5 eV and 8.6 at 8.0 eV.", "Light of 589 nm lies above the direct gap, so the index there is the real part of a complex one, which we haven't tested and which can change fast with the wavelength. The mean index doesn't rise from 656 nm to 486, where it is 3.58 and 2.46, so it has no Abbe number.", "Sunlight (AM1.5G) offers 26.5 mA/cm² above the band gap of 1.57 eV, of which a film 500 nm thick on a mirror, with no reflection at its front, absorbs 19.3 by direct transitions. With only the radiative loss of a perfect absorber with that gap, a film's efficiency would be 22.4%.", "Spin–orbit coupling, which is left out, narrows the band gap by 0.05 eV, and may move the onsets by as much.", "The remaining notes are on the crystal's structure and ground state.", "At its size, the gap in r²SCAN+rVV10 is typically 20 to 40% too narrow, by our tests, and can be under half the real one."]}, "run_times": {"this_property": ["HSE06 single point with band energies (5 atoms, 144 k-points, bands at 4 k-points): 15 s on 16 vCPUs (AMD EPYC).", "r²SCAN+rVV10 single point with independent-particle optics (5 atoms, 192 k-points, 66 bands, k·p interpolation between the k-points): 34 s on 4 vCPUs (Intel Xeon).", "r²SCAN+rVV10 single point with independent-particle optics (5 atoms, 192 k-points, 1 k-point for the optics, 18 empty bands): 15 s on 4 vCPUs (Intel Xeon).", "Together these used 7.3 vCPU-minutes."]}}